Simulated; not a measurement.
{"material": "amorphous Si₀.₈Mg₀.₂O₁.₈ on InGaP₂", "family": "amorphous insulators on silicon, germanium and other cubic channels", "design": {"channel": "InGaP2", "host": "Si", "guest": "Mg", "share": 0.2, "nitrogen": 0}, "what": "one periodic stack of amorphous Si₀.₈Mg₀.₂O₁.₈ and InGaP₂(001), with two interfaces", "formula": "Ga24In24Mg11O111P40Si44", "method": "A stack is periodic, with two abrupt interfaces on InGaP₂(001), and has no native oxide, interlayer, hydrogen or fixed charge. Both of the channel's faces end in Ga and In. The insulator has just enough extra anions to take the electrons of the faces' cut bonds. The channel is an unstrained, ordered cell of eight atoms, and not a random alloy. The insulator was melted and quenched between the faces by the learned potential PET-MAD, with every mass set to 25 u, under restraints that keep the channel whole, its back bonds free of anions, the anions apart and the film unpolarised. Then r²SCAN relaxed it for up to about eight steps at one k-point, with the channel's inner planes held, and lined up the two sides by the potentials at their atoms. The insulator's edges are medians over 6 cells of the glass alone, which PET-MAD quenched and r²SCAN relaxed. They are from PBE0 with 1/ε∞ of exact exchange, in one snapshot of PET-MAD's zero-point and 300 K vibrations. The channel's edges are HSE06's at r²SCAN's lattice, with the valence edge raised as spin–orbit coupling raises r²SCAN's. The code is our DFT code, but for the channel's lattice and spin–orbit shift and the glass's ε∞, which are VASP's.", "check_against_measurements": {"summary": "This method failed its check, against internal photoemission from one group on 12 channels and photoemission from seven groups on silicon. Between channels, a change in the insulator's conduction edge over the channel's valence edge was 0.68 eV off (root mean square), where 0.5 was allowed and predicting no change gives 0.70. A change of insulator was 0.69 eV off for electrons, against 0.64, and 0.87 for holes, against 0.92. Without silica, both were about twice as far off as predicting no change. Against internal photoemission, the conduction edges of insulators other than silica lay 0.5 eV too low on silicon, on average, and 0.5 eV too high on germanium. Barriers for holes were 0.7 eV too high on average, and Al₂O₃'s and HfO₂'s on silicon 0.9 to 2.3 eV too high. Nine of the alloy channels weren't compared, SiGe among them. The channel's gap, which the barrier for electrons subtracts, is unchecked, as are the density, the permittivity and the bonds.", "properties": {}}, "caveats": ["The potential feels no long-range field, and it sets where the ions near the interface end up, and so the interface's dipole. Melting eight pairs again in r²SCAN moved their mean barriers by up to 0.7 eV, and the standard errors leave that out.", "A stack has a gap if r²SCAN gives it over 0.3 eV at its one k-point. The others are averaged in, and the mean is unsound if they are the majority.", "By our own rule, a cell is partly crystallised if its cations' strongest Bragg peak is over half a perfect crystal's. Glassy ones have 0.15 to 0.4 of it, and some lie between.", "The hybrid's gaps of these glasses can miss those of real films by about 2 eV either way. Silica's is 9.9 eV against a measured 8.9 (Afanas'ev and Stesmans, 2000)."], "this_stack": {"electron_barrier_ev": 3.678, "hole_barrier_ev": 3.287, "r2scan_gap_at_one_k_point_ev": 1.352}, "mean_of_all_stacks": {"electron_barrier_ev": 3.381, "hole_barrier_ev": 3.585, "percent_with_a_gap": 100.0}, "partly_crystallised": false, "strongest_bragg_peak_of_the_cations": 0.157, "mean_atom_of_the_channel_faces": {"bonds_to_insulator_anions": 2.25, "bonds_to_insulator_cations": 0.438, "bonds_along_the_face": 0.0, "share_with_under_four_bonds": 0.062}, "largest_force_left_ev_angstrom": 0.137, "quench_ps": 13.8, "structure_from_learned_potential": {"lattice_angstrom": [[11.355, 0.0, 0.0], [0.0, 11.355, 0.0], [0.0, 0.0, 34.057]], "sites_fractional": [["Ga", 0.0007, 0.9651, 0.4051], ["In", 0.242, 0.2395, 0.4217], ["Ga", 0.0226, 0.5194, 0.4144], ["In", 0.2326, 0.7268, 0.4026], ["Ga", 0.4585, 0.9703, 0.4179], ["In", 0.9114, 0.2391, 0.4438], ["Ga", 0.5201, 0.5082, 0.4154], ["In", 0.7422, 0.7599, 0.4209], ["P", 0.1243, 0.3761, 0.375], ["P", 0.379, 0.1225, 0.3788], ["P", 0.1128, 0.8598, 0.3626], ["P", 0.398, 0.6206, 0.3714], ["P", 0.6288, 0.3581, 0.3835], ["P", 0.9028, 0.1324, 0.3788], ["P", 0.6064, 0.8778, 0.3776], ["P", 0.8766, 0.6246, 0.378], ["Ga", 0.0072, 0.2556, 0.3331], ["In", 0.2533, 0.0035, 0.3319], ["Ga", 0.9852, 0.7362, 0.3304], ["In", 0.2551, 0.4997, 0.3321], ["Ga", 0.5064, 0.2581, 0.3374], ["In", 0.7475, 0.0051, 0.3365], ["Ga", 0.5016, 0.7522, 0.3323], ["In", 0.7415, 0.4905, 0.3367], ["P", 0.1144, 0.125, 0.2917], ["P", 0.3856, 0.375, 0.2917], ["P", 0.1144, 0.625, 0.2917], ["P", 0.3856, 0.875, 0.2917], ["P", 0.6144, 0.125, 0.2917], ["P", 0.8856, 0.375, 0.2917], ["P", 0.6144, 0.625, 0.2917], ["P", 0.8856, 0.875, 0.2917], ["Ga", 0.0, 0.0, 0.2501], ["In", 0.25, 0.25, 0.2501], ["Ga", 0.0, 0.5, 0.2501], ["In", 0.25, 0.75, 0.2501], ["Ga", 0.5, 0.0, 0.2501], ["In", 0.75, 0.25, 0.2501], ["Ga", 0.5, 0.5, 0.2501], ["In", 0.75, 0.75, 0.2501], ["P", 0.1144, 0.375, 0.2084], ["P", 0.3856, 0.125, 0.2084], ["P", 0.1144, 0.875, 0.2084], ["P", 0.3856, 0.625, 0.2084], ["P", 0.6144, 0.375, 0.2084], ["P", 0.8856, 0.125, 0.2084], ["P", 0.6144, 0.875, 0.2084], ["P", 0.8856, 0.625, 0.2084], ["Ga", 0.0, 0.25, 0.1667], ["In", 0.25, 0.0, 0.1667], ["Ga", 0.0, 0.75, 0.1667], ["In", 0.25, 0.5, 0.1667], ["Ga", 0.5, 0.25, 0.1667], ["In", 0.75, 0.0, 0.1667], ["Ga", 0.5, 0.75, 0.1667], ["In", 0.75, 0.5, 0.1667], ["P", 0.1144, 0.125, 0.125], ["P", 0.3856, 0.375, 0.125], ["P", 0.1144, 0.625, 0.125], ["P", 0.3856, 0.875, 0.125], ["P", 0.6144, 0.125, 0.125], ["P", 0.8856, 0.375, 0.125], ["P", 0.6144, 0.625, 0.125], ["P", 0.8856, 0.875, 0.125], ["Ga", 0.9931, 0.0079, 0.0849], ["In", 0.2429, 0.255, 0.0819], ["Ga", 0.001, 0.5006, 0.0834], ["In", 0.259, 0.7462, 0.0834], ["Ga", 0.4982, 0.9949, 0.0832], ["In", 0.7464, 0.2569, 0.0854], ["Ga", 0.4952, 0.5049, 0.0853], ["In", 0.7491, 0.7559, 0.0835], ["P", 0.1089, 0.3823, 0.0377], ["P", 0.376, 0.1161, 0.0417], ["P", 0.1192, 0.8835, 0.0471], ["P", 0.4015, 0.6306, 0.0391], ["P", 0.6093, 0.3845, 0.047], ["P", 0.8845, 0.1396, 0.0451], ["P", 0.625, 0.8875, 0.0408], ["P", 0.8861, 0.6296, 0.0423], ["Ga", 0.9477, 0.2876, 0.0006], ["In", 0.223, 0.0173, 0.9993], ["Ga", 0.0229, 0.7451, 0.0099], ["In", 0.2542, 0.5094, 0.001], ["Ga", 0.512, 0.2396, 0.0095], ["In", 0.7347, 0.0463, 0.001], ["Ga", 0.5349, 0.7538, 0.9983], ["In", 0.737, 0.5094, 0.0042], ["Si", 0.9457, 0.7018, 0.6681], ["O", 0.7926, 0.896, 0.8437], ["O", 0.9018, 0.2011, 0.6271], ["O", 0.4606, 0.7178, 0.8923], ["Si", 0.0255, 0.31, 0.9181], ["O", 0.059, 0.6014, 0.5355], ["O", 0.2509, 0.5048, 0.7829], ["O", 0.425, 0.7797, 0.668], ["Si", 0.2007, 0.9963, 0.5964], ["O", 0.2344, 0.6545, 0.7142], ["O", 0.6157, 0.8278, 0.7099], ["O", 0.7305, 0.3296, 0.6637], ["O", 0.5285, 0.1407, 0.8791], ["Mg", 0.6733, 0.2295, 0.7088], ["O", 0.9079, 0.7827, 0.7053], ["Si", 0.6126, 0.9488, 0.7363], ["Si", 0.8433, 0.081, 0.5232], ["O", 0.4822, 0.2119, 0.5491], ["O", 0.4754, 0.9346, 0.7568], ["O", 0.9113, 0.9699, 0.6062], ["O", 0.6646, 0.6691, 0.9708], ["Si", 0.5075, 0.3531, 0.5567], ["O", 0.351, 0.2708, 0.4677], ["O", 0.6332, 0.0787, 0.6385], ["O", 0.0437, 0.3461, 0.5304], ["O", 0.5096, 0.4847, 0.8697], ["O", 0.9838, 0.2252, 0.9525], ["O", 0.6074, 0.1522, 0.9794], ["O", 0.5575, 0.4359, 0.9439], ["Si", 0.7047, 0.6846, 0.6234], ["O", 0.9333, 0.9529, 0.9032], ["O", 0.9283, 0.1414, 0.5557], ["Si", 0.9585, 0.8827, 0.4745], ["O", 0.9175, 0.5291, 0.8673], ["O", 0.2588, 0.7888, 0.9256], ["O", 0.2808, 0.2038, 0.7133], ["Si", 0.3145, 0.6229, 0.8041], ["O", 0.8732, 0.8864, 0.4344], ["O", 0.0822, 0.6506, 0.9054], ["O", 0.1155, 0.8935, 0.5778], ["O", 0.6051, 0.6238, 0.5239], ["O", 0.0978, 0.2376, 0.4622], ["O", 0.503, 0.3888, 0.6015], ["O", 0.667, 0.8095, 0.48], ["Si", 0.4127, 0.2506, 0.7226], ["Mg", 0.5925, 0.9547, 0.5135], ["O", 0.3307, 0.5111, 0.9427], ["Si", 0.1931, 0.3936, 0.8074], ["O", 0.0159, 0.5908, 0.6836], ["O", 0.6461, 0.0705, 0.72], ["O", 0.2597, 0.056, 0.7712], ["O", 0.6698, 0.3355, 0.7606], ["O", 0.5119, 0.985, 0.5641], ["Si", 0.7356, 0.6841, 0.9284], ["O", 0.2657, 0.6291, 0.847], ["Si", 0.9391, 0.4065, 0.8431], ["Si", 0.6943, 0.5374, 0.5466], ["Si", 0.4182, 0.3974, 0.9463], ["O", 0.3922, 0.3386, 0.9882], ["O", 0.4299, 0.018, 0.8228], ["O", 0.4533, 0.9582, 0.4755], ["Mg", 0.3596, 0.5706, 0.8877], ["Mg", 0.6298, 0.4354, 0.6329], ["O", 0.9162, 0.9641, 0.5094], ["O", 0.2649, 0.8836, 0.7112], ["O", 0.4048, 0.9487, 0.8966], ["O", 0.1251, 0.6247, 0.437], ["O", 0.2992, 0.141, 0.8701], ["O", 0.0344, 0.8157, 0.9563], ["O", 0.058, 0.4218, 0.8179], ["Si", 0.5064, 0.1077, 0.6544], ["O", 0.5028, 0.225, 0.6858], ["Si", 0.7573, 0.2769, 0.793], ["O", 0.4542, 0.171, 0.7612], ["O", 0.0163, 0.4488, 0.9321], ["O", 0.6924, 0.1991, 0.8273], ["Si", 0.4006, 0.8207, 0.9176], ["Mg", 0.5631, 0.644, 0.8501], ["O", 0.7351, 0.8209, 0.9127], ["Si", 0.8638, 0.2765, 0.6648], ["O", 0.4082, 0.4164, 0.5282], ["O", 0.6076, 0.6387, 0.6573], ["O", 0.11, 0.0259, 0.954], ["O", 0.245, 0.7988, 0.4959], ["O", 0.8277, 0.6612, 0.6453], ["O", 0.4585, 0.5992, 0.8015], ["O", 0.0884, 0.8117, 0.754], ["O", 0.4145, 0.4921, 0.4548], ["O", 0.8704, 0.637, 0.9356], ["O", 0.4204, 0.3896, 0.7321], ["O", 0.9789, 0.4224, 0.4579], ["O", 0.0188, 0.7843, 0.6376], ["Si", 0.612, 0.4464, 0.8992], ["O", 0.4185, 0.1387, 0.6185], ["Si", 0.797, 0.9376, 0.8883], ["Mg", 0.1633, 0.6493, 0.4927], ["Mg", 0.6689, 0.9744, 0.5951], ["O", 0.1718, 0.4151, 0.6916], ["O", 0.6774, 0.3196, 0.8914], ["Mg", 0.2798, 0.497, 0.7204], ["O", 0.2667, 0.9341, 0.6338], ["O", 0.0733, 0.9402, 0.4533], ["O", 0.8267, 0.384, 0.8158], ["O", 0.4377, 0.0058, 0.6798], ["O", 0.3043, 0.7475, 0.7782], ["O", 0.6796, 0.8071, 0.605], ["Si", 0.2781, 0.2746, 0.8836], ["Si", 0.2176, 0.7717, 0.7371], ["O", 0.1049, 0.0979, 0.6092], ["O", 0.9552, 0.746, 0.4907], ["O", 0.1461, 0.6564, 0.9819], ["O", 0.9207, 0.9811, 0.7434], ["Si", 0.9233, 0.1222, 0.7394], ["O", 0.737, 0.0696, 0.8929], ["Si", 0.9685, 0.5646, 0.9097], ["O", 0.9569, 0.3027, 0.876], ["O", 0.0622, 0.1527, 0.7377], ["Mg", 0.5396, 0.4837, 0.7579], ["O", 0.9191, 0.7642, 0.5676], ["O", 0.6849, 0.5791, 0.8984], ["Si", 0.4171, 0.0604, 0.8675], ["O", 0.6924, 0.5642, 0.5944], ["O", 0.1638, 0.284, 0.9108], ["Si", 0.9363, 0.6713, 0.5321], ["O", 0.2918, 0.0534, 0.5649], ["O", 0.3367, 0.8595, 0.4275], ["Si", 0.3526, 0.4022, 0.4846], ["Si", 0.9503, 0.8404, 0.746], ["Si", 0.538, 0.7205, 0.6896], ["O", 0.8554, 0.1797, 0.7016], ["Si", 0.1406, 0.7274, 0.9396], ["Mg", 0.0708, 0.4604, 0.5684], ["Si", 0.0652, 0.4631, 0.6667], ["O", 0.6921, 0.9281, 0.7753], ["O", 0.0808, 0.4735, 0.6207], ["O", 0.3902, 0.3104, 0.9103], ["O", 0.8788, 0.9605, 0.9773], ["O", 0.6425, 0.4044, 0.5415], ["O", 0.5128, 0.6358, 0.7272], ["O", 0.7232, 0.0306, 0.5412], ["Si", 0.3622, 0.8393, 0.4753], ["O", 0.2023, 0.2778, 0.7814], ["O", 0.953, 0.3757, 0.6768], ["Si", 0.3451, 0.8997, 0.6719], ["O", 0.8273, 0.5754, 0.532], ["O", 0.4525, 0.8335, 0.9617], ["O", 0.8179, 0.1697, 0.4872], ["Si", 0.586, 0.6917, 0.4831], ["O", 0.8578, 0.1884, 0.7757], ["Si", 0.4291, 0.0968, 0.5728], ["Si", 0.9911, 0.8512, 0.5969], ["Si", 0.7515, 0.8316, 0.8032], ["Si", 0.9869, 0.9561, 0.9476], ["Si", 0.9645, 0.1047, 0.5997], ["Si", 0.4021, 0.0457, 0.7771], ["Si", 0.1963, 0.1701, 0.7499], ["Mg", 0.4979, 0.7517, 0.7722], ["O", 0.4499, 0.728, 0.4823], ["O", 0.2673, 0.3691, 0.8479], ["O", 0.6238, 0.6157, 0.4434], ["O", 0.6468, 0.7367, 0.8111], ["O", 0.2089, 0.4459, 0.4866], ["O", 0.8713, 0.7859, 0.782], ["Si", 0.0863, 0.3632, 0.4874], ["O", 0.8285, 0.3758, 0.9834], ["Si", 0.6629, 0.1827, 0.8733]]}, "structure_after_r2scan": {"lattice_angstrom": [[11.355, 0.0, 0.0], [0.0, 11.355, 0.0], [0.0, 0.0, 34.057]], "sites_fractional": [["Ga", 0.9962, 0.9589, 0.4031], ["In", 0.2493, 0.2377, 0.4182], ["Ga", 0.0249, 0.5075, 0.414], ["In", 0.2068, 0.7544, 0.416], ["Ga", 0.4731, 0.9735, 0.4163], ["In", 0.9177, 0.2276, 0.4454], ["Ga", 0.5078, 0.5148, 0.4131], ["In", 0.7452, 0.7543, 0.4193], ["P", 0.1276, 0.3722, 0.3732], ["P", 0.3856, 0.1197, 0.3767], ["P", 0.1132, 0.8589, 0.3609], ["P", 0.3791, 0.6348, 0.3755], ["P", 0.6203, 0.3598, 0.3838], ["P", 0.9024, 0.1315, 0.3791], ["P", 0.6134, 0.8749, 0.3758], ["P", 0.8799, 0.6188, 0.3781], ["Ga", 0.0069, 0.2537, 0.3329], ["In", 0.2547, 0.0032, 0.3316], ["Ga", 0.9845, 0.7328, 0.3303], ["In", 0.2586, 0.5053, 0.3331], ["Ga", 0.5069, 0.2589, 0.3364], ["In", 0.7498, 0.0048, 0.336], ["Ga", 0.4961, 0.748, 0.3336], ["In", 0.7388, 0.4878, 0.3372], ["P", 0.1144, 0.125, 0.2917], ["P", 0.3856, 0.375, 0.2917], ["P", 0.1144, 0.625, 0.2917], ["P", 0.3856, 0.875, 0.2917], ["P", 0.6144, 0.125, 0.2917], ["P", 0.8856, 0.375, 0.2917], ["P", 0.6144, 0.625, 0.2917], ["P", 0.8856, 0.875, 0.2917], ["Ga", 0.0, 0.0, 0.2501], ["In", 0.25, 0.25, 0.2501], ["Ga", 0.0, 0.5, 0.2501], ["In", 0.25, 0.75, 0.2501], ["Ga", 0.5, 0.0, 0.2501], ["In", 0.75, 0.25, 0.2501], ["Ga", 0.5, 0.5, 0.2501], ["In", 0.75, 0.75, 0.2501], ["P", 0.1144, 0.375, 0.2084], ["P", 0.3856, 0.125, 0.2084], ["P", 0.1144, 0.875, 0.2084], ["P", 0.3856, 0.625, 0.2084], ["P", 0.6144, 0.375, 0.2084], ["P", 0.8856, 0.125, 0.2084], ["P", 0.6144, 0.875, 0.2084], ["P", 0.8856, 0.625, 0.2084], ["Ga", 0.0, 0.25, 0.1667], ["In", 0.25, 0.0, 0.1667], ["Ga", 0.0, 0.75, 0.1667], ["In", 0.25, 0.5, 0.1667], ["Ga", 0.5, 0.25, 0.1667], ["In", 0.75, 0.0, 0.1667], ["Ga", 0.5, 0.75, 0.1667], ["In", 0.75, 0.5, 0.1667], ["P", 0.1144, 0.125, 0.125], ["P", 0.3856, 0.375, 0.125], ["P", 0.1144, 0.625, 0.125], ["P", 0.3856, 0.875, 0.125], ["P", 0.6144, 0.125, 0.125], ["P", 0.8856, 0.375, 0.125], ["P", 0.6144, 0.625, 0.125], ["P", 0.8856, 0.875, 0.125], ["Ga", 0.9955, 0.0046, 0.0846], ["In", 0.2443, 0.2522, 0.0814], ["Ga", 0.0027, 0.4975, 0.0831], ["In", 0.2604, 0.7444, 0.0826], ["Ga", 0.4989, 0.9914, 0.0825], ["In", 0.7486, 0.2536, 0.0851], ["Ga", 0.4969, 0.5027, 0.0848], ["In", 0.7495, 0.7546, 0.0832], ["P", 0.1069, 0.375, 0.0368], ["P", 0.3727, 0.1084, 0.041], ["P", 0.1174, 0.8778, 0.0452], ["P", 0.4009, 0.6246, 0.0376], ["P", 0.6075, 0.3774, 0.0462], ["P", 0.8835, 0.1325, 0.044], ["P", 0.623, 0.8805, 0.0387], ["P", 0.8847, 0.6241, 0.0424], ["Ga", 0.9452, 0.2788, 0.9989], ["In", 0.218, 0.0114, 0.9966], ["Ga", 0.0224, 0.7353, 0.0088], ["In", 0.2564, 0.4973, 0.0], ["Ga", 0.5104, 0.2305, 0.0089], ["In", 0.7352, 0.038, 0.999], ["Ga", 0.5361, 0.7412, 0.9963], ["In", 0.7389, 0.5002, 0.0041], ["Si", 0.9482, 0.6794, 0.6667], ["O", 0.7913, 0.8703, 0.8406], ["O", 0.9181, 0.1742, 0.6297], ["O", 0.4542, 0.6928, 0.8889], ["Si", 0.0199, 0.2859, 0.9159], ["O", 0.0697, 0.5867, 0.5319], ["O", 0.2474, 0.4749, 0.7799], ["O", 0.4266, 0.7503, 0.6657], ["Si", 0.2098, 0.9692, 0.5936], ["O", 0.2306, 0.6258, 0.7127], ["O", 0.6186, 0.8023, 0.7049], ["O", 0.7406, 0.3037, 0.663], ["O", 0.5243, 0.1173, 0.8769], ["Mg", 0.6743, 0.201, 0.7069], ["O", 0.9147, 0.7655, 0.7029], ["Si", 0.6131, 0.9193, 0.7331], ["Si", 0.8571, 0.0602, 0.5234], ["O", 0.4887, 0.1888, 0.5469], ["O", 0.4754, 0.9051, 0.7534], ["O", 0.9237, 0.9449, 0.606], ["O", 0.6648, 0.6514, 0.9689], ["Si", 0.5195, 0.3286, 0.5552], ["O", 0.37, 0.2668, 0.4611], ["O", 0.6349, 0.0541, 0.6366], ["O", 0.0502, 0.3226, 0.5284], ["O", 0.5047, 0.4576, 0.8682], ["O", 0.9754, 0.2073, 0.9515], ["O", 0.6077, 0.1465, 0.9784], ["O", 0.5504, 0.4109, 0.9422], ["Si", 0.7068, 0.6612, 0.6209], ["O", 0.9297, 0.9302, 0.9004], ["O", 0.9354, 0.1217, 0.5574], ["Si", 0.9608, 0.8631, 0.4724], ["O", 0.9205, 0.5081, 0.8646], ["O", 0.2577, 0.7682, 0.9244], ["O", 0.2765, 0.1819, 0.7116], ["Si", 0.3114, 0.5934, 0.8009], ["O", 0.872, 0.886, 0.4339], ["O", 0.0814, 0.6315, 0.9045], ["O", 0.1234, 0.867, 0.575], ["O", 0.6276, 0.5973, 0.52], ["O", 0.11, 0.222, 0.4598], ["O", 0.5163, 0.3632, 0.5999], ["O", 0.6837, 0.7963, 0.4794], ["Si", 0.4108, 0.2246, 0.7198], ["Mg", 0.6053, 0.9356, 0.5121], ["O", 0.3247, 0.4907, 0.94], ["Si", 0.1901, 0.3662, 0.8059], ["O", 0.0101, 0.5641, 0.683], ["O", 0.6454, 0.0426, 0.7182], ["O", 0.2617, 0.0258, 0.768], ["O", 0.6679, 0.3083, 0.7582], ["O", 0.522, 0.9641, 0.5618], ["Si", 0.7343, 0.6595, 0.9261], ["O", 0.2597, 0.6017, 0.8433], ["Si", 0.9351, 0.3832, 0.8411], ["Si", 0.709, 0.51, 0.545], ["Si", 0.4106, 0.3761, 0.9447], ["O", 0.3862, 0.326, 0.988], ["O", 0.4333, 0.9927, 0.8195], ["O", 0.4667, 0.9535, 0.4741], ["Mg", 0.352, 0.5467, 0.885], ["Mg", 0.6411, 0.4113, 0.632], ["O", 0.9422, 0.9543, 0.507], ["O", 0.2643, 0.8544, 0.7079], ["O", 0.4008, 0.9236, 0.8925], ["O", 0.1245, 0.6079, 0.4385], ["O", 0.2977, 0.1169, 0.8657], ["O", 0.0314, 0.7994, 0.9544], ["O", 0.0532, 0.3905, 0.8148], ["Si", 0.5073, 0.0811, 0.6523], ["O", 0.5021, 0.1983, 0.6834], ["Si", 0.7544, 0.2534, 0.7917], ["O", 0.4531, 0.1437, 0.7578], ["O", 0.0214, 0.4259, 0.9286], ["O", 0.6874, 0.1759, 0.8254], ["Si", 0.3988, 0.7976, 0.9147], ["Mg", 0.5601, 0.6157, 0.8486], ["O", 0.7338, 0.7948, 0.9092], ["Si", 0.873, 0.2487, 0.6669], ["O", 0.4232, 0.3957, 0.5265], ["O", 0.6089, 0.6116, 0.654], ["O", 0.1069, 0.0089, 0.9502], ["O", 0.2583, 0.7709, 0.4817], ["O", 0.8276, 0.6463, 0.6444], ["O", 0.4555, 0.5694, 0.799], ["O", 0.0903, 0.7861, 0.753], ["O", 0.4149, 0.4974, 0.4569], ["O", 0.8688, 0.6117, 0.933], ["O", 0.4171, 0.3639, 0.7287], ["O", 0.9879, 0.4058, 0.4576], ["O", 0.0272, 0.7536, 0.6352], ["Si", 0.6071, 0.4203, 0.898], ["O", 0.4208, 0.1131, 0.6161], ["Si", 0.7943, 0.9122, 0.8853], ["Mg", 0.1908, 0.6114, 0.4916], ["Mg", 0.6747, 0.9496, 0.5938], ["O", 0.1832, 0.4034, 0.6739], ["O", 0.6735, 0.294, 0.8901], ["Mg", 0.2735, 0.4666, 0.7138], ["O", 0.2742, 0.903, 0.6303], ["O", 0.081, 0.8983, 0.4482], ["O", 0.8207, 0.3626, 0.8144], ["O", 0.4381, 0.9786, 0.6773], ["O", 0.3057, 0.7195, 0.7753], ["O", 0.6791, 0.781, 0.601], ["Si", 0.2722, 0.2474, 0.8817], ["Si", 0.2177, 0.7443, 0.735], ["O", 0.1172, 0.0718, 0.6074], ["O", 0.9415, 0.7279, 0.4879], ["O", 0.1437, 0.6427, 0.9814], ["O", 0.921, 0.9548, 0.7458], ["Si", 0.9233, 0.0953, 0.7404], ["O", 0.7325, 0.0435, 0.8899], ["Si", 0.9699, 0.5425, 0.9075], ["O", 0.9474, 0.28, 0.8744], ["O", 0.0622, 0.1256, 0.7376], ["Mg", 0.5374, 0.4555, 0.7555], ["O", 0.9257, 0.7437, 0.5652], ["O", 0.6807, 0.5531, 0.8972], ["Si", 0.4151, 0.0358, 0.864], ["O", 0.7022, 0.5396, 0.5924], ["O", 0.1542, 0.2478, 0.907], ["Si", 0.9443, 0.6526, 0.5293], ["O", 0.3003, 0.0244, 0.5614], ["O", 0.3687, 0.8479, 0.4236], ["Si", 0.3659, 0.3906, 0.4831], ["Si", 0.9522, 0.8145, 0.7454], ["Si", 0.5408, 0.6925, 0.6869], ["O", 0.8552, 0.1481, 0.702], ["Si", 0.1379, 0.71, 0.9386], ["Mg", 0.041, 0.4435, 0.5649], ["Si", 0.0533, 0.4386, 0.6624], ["O", 0.6908, 0.893, 0.772], ["O", 0.0173, 0.4461, 0.6173], ["O", 0.3793, 0.2835, 0.9105], ["O", 0.8763, 0.9479, 0.9747], ["O", 0.6555, 0.3779, 0.5395], ["O", 0.5187, 0.6094, 0.7249], ["O", 0.7398, 0.0008, 0.5403], ["Si", 0.3848, 0.8287, 0.4717], ["O", 0.2044, 0.2479, 0.781], ["O", 0.9645, 0.3411, 0.6836], ["Si", 0.3477, 0.8705, 0.6695], ["O", 0.8461, 0.544, 0.5325], ["O", 0.4583, 0.8143, 0.9573], ["O", 0.8269, 0.1501, 0.4879], ["Si", 0.6003, 0.6805, 0.4833], ["O", 0.8577, 0.1652, 0.7758], ["Si", 0.4359, 0.073, 0.5704], ["Si", 0.0003, 0.8257, 0.5955], ["Si", 0.7514, 0.8005, 0.801], ["Si", 0.9833, 0.9391, 0.9448], ["Si", 0.9757, 0.0805, 0.6005], ["Si", 0.4042, 0.0173, 0.7738], ["Si", 0.1969, 0.142, 0.749], ["Mg", 0.4986, 0.7221, 0.7706], ["O", 0.4703, 0.7314, 0.4916], ["O", 0.2625, 0.3459, 0.847], ["O", 0.6188, 0.6163, 0.4403], ["O", 0.6476, 0.705, 0.8095], ["O", 0.2193, 0.4264, 0.4866], ["O", 0.8715, 0.7539, 0.7799], ["Si", 0.0966, 0.3444, 0.4862], ["O", 0.8314, 0.3717, 0.9804], ["Si", 0.659, 0.1582, 0.8714]]}, "definitions": "The barrier for holes is the channel's valence edge less the insulator's, and that for electrons is the insulator's conduction edge less the channel's. By our own rule, the glass's valence edge passes over one filled level for every 20 anions, which in oxides usually puts it 0.2 to 0.7 eV under the highest, and with nitrogen can put it further. Its conduction edge passes over up to as many empty levels that are spread over fewer than ten atoms.", "run_times": ["r²SCAN and HSE06 on the channel's crystal in our DFT code (8 atoms): 85 s on 16 vCPUs (Intel Xeon).", "melt, quench and vibrations of the glass with PET-MAD, 6 runs (112 atoms): 4,597 to 8,632 s each on 4 vCPUs (AMD EPYC).", "r²SCAN relaxation of the glass in our DFT code, 6 runs (112 atoms): 106 to 1,488 s each on 16 vCPUs (AMD EPYC, Intel Xeon).", "levels of the glass in our DFT code, once with HSE06 and twice with dielectric-dependent PBE0, 6 runs (112 atoms): 199 to 477 s each on 16 vCPUs (AMD EPYC, Intel Xeon).", "melt and quench of the insulator on the channel with PET-MAD, 10 runs (254 atoms): 724 to 1,937 s each on 16 vCPUs (AMD EPYC, Intel Xeon).", "r²SCAN relaxation of the stack in our DFT code, 10 runs (254 atoms): 180 to 504 s each on 16 vCPUs (AMD EPYC)."]}